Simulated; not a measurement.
{"formula": "Sr3CoMn2O9", "space_group": "C2/m", "property": "Bader charges", "method": {"name": "r²SCAN+U (U = 2.3 eV on Co and 1.7 eV on Mn), with Bader's analysis of the density", "program": "our DFT code", "known_error": "In our tests on over 100 crystals, our DFT code's and VASP's mean charges of an element differed by 0.01 e in the median, and by about 0.3 e at most, in perchlorates, where our DFT code's match a calculation with all the electrons."}, "notes": ["A Bader charge is not an oxidation state: in a salt it's usually smaller, and in an alloy it also counts how the atoms share the space.", "Our own script averages the atoms' charges, and gives any maximum of the density on a bond between two like atoms of a non-metal or metalloid to those atoms.", "Electrons between the atoms, as in an electride, count as an atom's unless the density has a maximum there.", "The remaining notes are on the crystal's structure and ground state.", "r²SCAN+U can choose the wrong magnetic order, or give one to a crystal that really has none.", "With a U, an order of the d orbitals can distort a crystal far more than it really does."], "caution": "The crystal's structure or ground state is in some doubt; see the notes after the results.", "values": {"mean_charges_e": {"Sr": 1.63, "Co": 1.76, "Mn": 2.0, "O": -1.18}, "mean_basin_volumes_Å3": {"Sr": 15.0, "Co": 7.1, "Mn": 6.5, "O": 11.7}}, "structure": {"cell": {"a": 9.447, "b": 5.399, "c": 6.674, "beta": 90.36}, "sites": [["Sr", "2a", 0, 0, 0], ["Sr", "4i", 0.3333, 0, 0.6666], ["Co", "2c", 0, 0, 0.5], ["Mn", "4i", 0.3333, 0, 0.1673], ["O", "2b", 0, 0.5, 0], ["O", "4e", 0.25, 0.25, 0], ["O", "4i", 0.1728, 0, 0.328], ["O", "8j", 0.0839, 0.2533, 0.6712]], "relaxed_in": "r²SCAN+U (U = 2.3 eV on Co and 1.7 eV on Mn)", "starting_structure": "a calculated one from the Alexandria database"}, "ground_state": {"method": "r²SCAN+U", "program": "our DFT code", "energy_above_hull_meV_per_atom": 49, "magnetic_order": "ferromagnetic", "kind_of_order_is_decided_in_this_method": false}, "notes_on_the_results": {"notes": ["The remaining notes are on the crystal's structure and ground state.", "The crystal's structure is within 0.1 Å of space group P-3m1.", "The crystal's relaxation began in space group P-3m1 with 15 atoms in the primitive cell, and didn't keep that symmetry.", "The ground state's Fermi level lies about 0.4 eV below a gap of about 0.6 eV, with 1 hole between them for every 15 atoms.", "The crystal comes out as a metal with its U, which suits insulators: a U favours moments, and an order of charges or orbitals that would open a gap can be missed."]}, "run_times": {"this_property": ["Our DFT code, r²SCAN+U single point with Bader charges (15 atoms, 576 k-points, spin-polarised): 62 s on 16 vCPUs (AMD EPYC)."]}}